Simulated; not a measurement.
{"material": "amorphous SiO₂/largely crystalline HfO₂ with an oxide layer of 50% Dy and 50% Po", "family": "dipole layers between amorphous silica and largely crystalline hafnia", "design": {"dopant": "Dy", "codopant": "Po", "share": 50}, "added_cations_1e14_per_cm2": {"Dy": 3.63, "Po": 3.63}, "method": "Learned potentials made this structure. NEP89 quenched the two films, and PET-MAD relaxed them, and then, with every mass set to 25 u, melted the middle of the stack at 5000 K, held it at 3200 K for 4.5 ps, cooled it to 1400 K in 9 ps and then to 100 K, and relaxed it. r²SCAN in our DFT code at 500 eV (PAW, Γ point, dipole correction) then relaxed it for up to 12 steps, towards 0.12 eV/Å. Atoms tagged 0 stayed where the potentials put them, and those tagged 2 moved as one body. The undoped stacks' and crystalline oxides' values were calculated beforehand in our DFT code, with the same PAW files. A threshold shift is the vacuum step of a blank, which is the same stack with a layer of HfO₂, less this stack's. The learned potential is poor for open 4f shells, so it melted Y in place of Dy, and only the DFT relaxation tells the two apart. There Dy is trivalent, with its 4f electrons held in the core, so their levels are left out of the gap.", "check_against_measurements": "This method missed its check: for six elements, differences between mean shifts were 0.32 V off, where 0.25 was allowed and predicting no change gives 0.44. That supports a large change's direction, and not its size. The other quantities are unchecked. Measured with Dy alone, in other stacks: about −0.25 V from a 1 nm cap, of which an unknown share reached the interface (Van Elshocht et al., Journal of Vacuum Science and Technology B 27, 209, 2009). No measured shift was compared for Po.", "limits": "There is no silicon channel, gate metal or fixed charge, and the layer was put at the interface by hand. The potentials have no explicit long-range electrostatics. PET-MAD's energies favour large dipoles more than r²SCAN's do, so it probably exaggerates differences between layers. The slab's free faces can set its gap. The melt's height is fixed by an assumed volume for each oxide, which the added thickness mostly repeats.", "note": "This is one small glass. Its step scatters from glass to glass by 0.6 to 1.2 V, depending on the layer, so only the mean of many is a prediction. A state's shares are as our DFT code divides it among the atoms, and another division would give other shares.", "caution": "Some of these results are doubtful; see the notes after them.", "zero_of_the_shifts": "The blank only adds HfO₂ to HfO₂, which should shift nothing, yet its vacuum step lies 0.26 ± 0.05 V from that of the stack with no layer, for an unknown cause. So the zero of these shifts is unsure by about that much, and those from the blank were mostly more negative than the measured ones.", "threshold_shift_of_all_cells_V": {"mean": -0.681, "standard_error": 0.073, "cells": 126, "mean_from_the_stack_with_no_layer": -0.402}, "r2SCAN": {"vacuum_step_hafnia_less_silica_eV": -1.846, "slab_gap_eV": 2.828, "highest_filled_state_shares": {"O": 0.95, "Si": 0.04, "Hf": 0.0, "Po": 0.0, "Dy": 0.01}, "lowest_empty_state_shares": {"O": 0.47, "Si": 0.02, "Hf": 0.03, "Po": 0.48, "Dy": 0.01}, "threshold_shift_V": 0.477, "largest_force_left_eV_per_angstrom": 0.1, "dopants": {"Dy": {"effective_coordination_number": 5.74, "oxygen_bond_angstrom": 2.3, "share_of_its_oxygens_on_Si": 0.5, "share_of_its_oxygens_on_Hf": 0.45}, "Po": {"effective_coordination_number": 3.87, "oxygen_bond_angstrom": 2.102, "share_of_its_oxygens_on_Si": 0.44, "share_of_its_oxygens_on_Hf": 0.44}}, "Si_O_Si_bridges": 42, "oxygens_on_one_Si": 13, "O_O_bonds": 0}, "structure_from_the_learned_potentials": {"cell_angstrom": [10.5, 10.5, 29.0], "elements": "O O Si O O O O Si Si O O Si O O O Si O O Si Si Si O O Si O O O Si O O Si Si O O O O O Si Si O O O Si Si O O Si O O Si O O O O O O O O O Si O Si Si O O O O Si Si O O Si Hf O O O Hf Hf O O O Hf O Hf O Hf Hf O O Hf Hf O O O O Hf O O O O Hf Hf O Hf Hf O O O O O O O O O Hf Hf Hf Hf O O O O O Hf O O Hf O O O O Hf O O O Hf Hf O O O Hf O O O O O O O Po O O Dy O O O Po Po O O Po O O Dy O Dy Dy", "tags": "1000101110101100011011011111001100111011010100010001010111100101000010001122121211112122222221222112121221121122111212221221111111121222112212211111111111111111111111", "positions_angstrom": [[8.5, 2.237, 10.671], [0.514, 7.755, 7.864], [7.578, 5.099, 5.903], [5.448, 2.96, 7.257], [10.006, 0.082, 10.915], [6.96, 9.418, 5.686], [8.445, 7.892, 10.896], [7.644, 2.556, 11.982], [3.353, 0.089, 9.33], [1.35, 4.02, 5.318], [2.761, 2.307, 14.637], [0.034, 3.964, 6.303], [0.57, 2.432, 10.251], [7.692, 6.898, 14.226], [3.249, 5.728, 5.549], [6.077, 6.374, 8.157], [7.47, 6.648, 5.329], [9.619, 6.158, 9.378], [9.837, 1.446, 10.011], [3.808, 7.034, 6.313], [4.944, 2.907, 10.879], [6.335, 3.53, 11.583], [5.039, 7.69, 5.484], [7.622, 9.031, 11.648], [1.935, 5.29, 11.843], [7.265, 10.09, 10.497], [5.696, 1.576, 10.305], [0.435, 5.036, 15.289], [6.71, 7.757, 7.59], [0.316, 5.029, 7.494], [6.12, 0.21, 9.561], [2.255, 9.387, 11.819], [4.504, 6.445, 7.687], [2.979, 3.756, 7.39], [8.2, 3.52, 13.274], [2.594, 0.09, 10.78], [8.314, 5.444, 11.575], [4.164, 3.02, 8.214], [8.292, 6.426, 10.262], [1.054, 9.839, 12.85], [4.05, 3.232, 5.066], [1.924, 6.167, 9.407], [5.555, 2.891, 5.651], [10.07, 0.075, 12.54], [9.461, 0.794, 8.497], [3.743, 1.508, 8.622], [9.966, 0.881, 6.967], [4.766, 9.799, 9.54], [0.534, 10.145, 6.655], [2.902, 4.169, 5.799], [2.411, 9.718, 8.394], [6.738, 6.292, 9.662], [6.595, 4.036, 5.139], [5.412, 3.318, 14.306], [0.008, 2.388, 6.691], [6.187, 8.479, 12.238], [10.486, 6.571, 15.029], [4.038, 6.882, 11.449], [1.768, 8.006, 11.163], [0.559, 6.25, 8.505], [9.084, 4.483, 5.737], [4.676, 7.896, 12.593], [1.488, 8.949, 7.309], [4.56, 3.819, 9.567], [8.576, 0.774, 6.157], [6.12, 1.372, 5.476], [6.996, 5.216, 7.438], [7.029, 0.372, 6.412], [2.426, 6.506, 10.973], [2.605, 8.134, 6.423], [6.599, 0.377, 8.036], [6.583, 7.89, 5.965], [1.691, 1.611, 18.601], [2.998, 8.862, 20.253], [6.489, 5.36, 23.926], [1.57, 0.112, 22.12], [4.188, 3.621, 19.706], [2.681, 8.859, 22.402], [7.435, 8.668, 16.237], [9.347, 3.611, 21.921], [8.732, 9.528, 12.848], [6.126, 7.235, 15.704], [8.086, 6.959, 18.291], [9.109, 3.594, 19.798], [4.047, 1.862, 23.89], [1.865, 8.827, 18.429], [0.095, 0.109, 23.507], [4.1, 0.113, 21.926], [9.296, 1.862, 23.881], [2.684, 1.862, 22.411], [7.931, 5.36, 22.398], [9.294, 5.365, 23.877], [6.491, 8.855, 23.926], [2.906, 1.831, 20.285], [1.238, 1.86, 23.934], [5.346, 0.107, 23.511], [4.098, 3.609, 21.927], [0.441, 7.471, 18.752], [0.918, 1.529, 16.667], [6.816, 3.608, 22.119], [4.353, 7.134, 19.741], [5.344, 7.107, 23.504], [3.056, 7.171, 18.219], [5.345, 3.608, 23.512], [7.933, 1.859, 22.404], [5.634, 7.334, 17.742], [2.933, 5.332, 20.217], [1.567, 3.61, 22.12], [2.707, 3.398, 18.217], [5.394, 1.867, 19.684], [9.345, 7.109, 21.915], [6.817, 0.109, 22.117], [8.017, 5.323, 20.29], [3.033, 0.096, 18.237], [6.43, 1.848, 17.839], [0.092, 3.61, 23.509], [7.036, 8.909, 18.352], [2.681, 5.362, 22.404], [1.237, 5.363, 23.928], [9.349, 0.114, 21.919], [1.902, 5.059, 16.07], [4.095, 7.108, 21.92], [6.49, 1.856, 23.93], [4.431, 0.045, 19.741], [8.118, 1.856, 20.381], [0.632, 10.271, 19.185], [9.313, 0.31, 19.776], [5.427, 5.418, 19.745], [1.364, 9.013, 16.488], [6.518, 5.406, 16.17], [0.467, 3.993, 14.029], [0.092, 7.11, 23.501], [8.432, 8.878, 20.105], [1.564, 7.11, 22.109], [4.047, 8.858, 23.876], [7.931, 8.859, 22.396], [6.753, 5.274, 18.186], [5.341, 3.71, 17.961], [6.815, 7.109, 22.109], [1.239, 8.857, 23.926], [9.371, 6.878, 19.784], [9.296, 8.861, 23.872], [4.045, 5.363, 23.882], [10.431, 5.09, 19.541], [3.692, 2.718, 11.809], [4.88, 7.252, 14.086], [5.671, 10.42, 18.054], [7.385, 1.748, 15.808], [7.006, 5.242, 13.131], [7.14, 1.271, 12.823], [5.601, 8.782, 19.94], [9.29, 8.274, 14.992], [7.834, 3.496, 18.242], [9.908, 4.242, 16.3], [10.103, 10.414, 14.934], [5.844, 1.356, 14.526], [1.589, 0.152, 15.315], [10.462, 2.166, 19.404], [4.793, 1.77, 16.442], [3.758, 3.566, 15.808], [8.119, 0.258, 18.209], [3.599, 9.134, 12.73], [1.523, 3.212, 12.154], [10.212, 1.608, 13.038], [9.549, 2.48, 15.067], [1.639, 5.471, 18.27]]}, "structure_after_r2SCAN": {"cell_angstrom": [10.5, 10.5, 29.0], "elements": "O O Si O O O O Si Si O O Si O O O Si O O Si Si Si O O Si O O O Si O O Si Si O O O O O Si Si O O O Si Si O O Si O O Si O O O O O O O O O Si O Si Si O O O O Si Si O O Si Hf O O O Hf Hf O O O Hf O Hf O Hf Hf O O Hf Hf O O O O Hf O O O O Hf Hf O Hf Hf O O O O O O O O O Hf Hf Hf Hf O O O O O Hf O O Hf O O O O Hf O O O Hf Hf O O O Hf O O O O O O O Po O O Dy O O O Po Po O O Po O O Dy O Dy Dy", "tags": "1000101110101100011011011111001100111011010100010001010111100101000010001122121211112122222221222112121221121122111212221221111111121222112212211111111111111111111111", "positions_angstrom": [[8.548, 2.295, 10.584], [0.514, 7.755, 7.864], [7.578, 5.099, 5.903], [5.448, 2.96, 7.257], [9.905, 0.07, 10.988], [6.96, 9.418, 5.686], [8.471, 7.856, 10.804], [7.677, 2.563, 11.886], [3.35, 0.093, 9.312], [1.35, 4.02, 5.318], [2.508, 2.187, 14.332], [0.034, 3.964, 6.303], [0.633, 2.319, 10.205], [7.642, 6.76, 14.126], [3.249, 5.728, 5.549], [6.077, 6.374, 8.157], [7.47, 6.648, 5.329], [9.635, 6.114, 9.366], [9.849, 1.394, 10.015], [3.808, 7.034, 6.313], [4.953, 2.866, 10.827], [6.35, 3.505, 11.481], [5.039, 7.69, 5.484], [7.614, 8.961, 11.554], [1.995, 5.218, 11.787], [7.251, 10.04, 10.44], [5.703, 1.538, 10.275], [0.522, 5.083, 14.964], [6.71, 7.757, 7.59], [0.316, 5.029, 7.494], [6.105, 0.172, 9.534], [2.236, 9.349, 11.727], [4.504, 6.445, 7.687], [2.979, 3.756, 7.39], [8.126, 3.52, 13.227], [2.567, 0.086, 10.742], [8.296, 5.409, 11.524], [4.164, 3.02, 8.214], [8.295, 6.381, 10.213], [1.072, 9.844, 12.766], [4.05, 3.232, 5.066], [1.94, 6.137, 9.354], [5.555, 2.891, 5.651], [9.98, 0.052, 12.646], [9.461, 0.794, 8.497], [3.743, 1.508, 8.622], [9.966, 0.881, 6.967], [4.746, 9.775, 9.526], [0.534, 10.145, 6.655], [2.902, 4.169, 5.799], [2.411, 9.718, 8.394], [6.722, 6.269, 9.661], [6.595, 4.036, 5.139], [5.333, 3.139, 14.059], [0.008, 2.388, 6.691], [6.172, 8.375, 12.112], [10.469, 6.564, 14.714], [4.032, 6.857, 11.256], [1.734, 7.944, 11.136], [0.559, 6.25, 8.505], [9.084, 4.483, 5.737], [4.646, 7.845, 12.407], [1.488, 8.949, 7.309], [4.565, 3.82, 9.556], [8.576, 0.774, 6.157], [6.12, 1.372, 5.476], [6.996, 5.216, 7.438], [7.029, 0.372, 6.412], [2.42, 6.45, 10.907], [2.605, 8.134, 6.423], [6.599, 0.377, 8.036], [6.583, 7.89, 5.965], [1.413, 1.395, 18.204], [2.67, 8.649, 19.805], [6.168, 5.128, 23.489], [1.249, -0.12, 21.683], [3.894, 3.42, 19.301], [2.36, 8.627, 21.965], [7.201, 8.578, 15.979], [9.025, 3.378, 21.484], [8.626, 9.423, 12.8], [5.982, 7.08, 15.458], [7.824, 6.747, 17.861], [8.859, 3.384, 19.386], [3.725, 1.63, 23.453], [1.543, 8.586, 17.99], [-0.227, -0.124, 23.07], [3.779, -0.119, 21.489], [8.974, 1.63, 23.444], [2.362, 1.63, 21.974], [7.61, 5.127, 21.961], [8.972, 5.132, 23.44], [6.169, 8.623, 23.49], [2.598, 1.596, 19.854], [0.916, 1.628, 23.497], [5.024, -0.126, 23.074], [3.776, 3.377, 21.49], [0.119, 7.244, 18.271], [0.628, 1.415, 16.283], [6.495, 3.375, 21.682], [4.035, 6.914, 19.317], [5.023, 6.875, 23.067], [2.743, 6.959, 17.789], [5.023, 3.376, 23.075], [7.611, 1.627, 21.967], [5.361, 7.109, 17.44], [2.614, 5.097, 19.773], [1.246, 3.378, 21.684], [2.462, 3.169, 17.765], [5.077, 1.65, 19.303], [9.023, 6.876, 21.478], [6.496, -0.124, 21.68], [7.702, 5.094, 19.829], [2.728, -0.126, 17.734], [6.218, 1.626, 17.52], [-0.229, 3.378, 23.073], [6.758, 8.717, 18.048], [2.36, 5.129, 21.967], [0.915, 5.13, 23.491], [9.027, -0.119, 21.482], [2.052, 5.095, 15.583], [3.774, 6.875, 21.483], [6.168, 1.624, 23.493], [4.11, -0.177, 19.318], [7.808, 1.653, 19.927], [0.364, 10.065, 18.778], [9.054, 0.108, 19.382], [5.113, 5.199, 19.379], [0.901, 8.886, 16.091], [6.306, 5.2, 15.825], [0.323, 4.006, 13.783], [-0.229, 6.877, 23.065], [8.147, 8.656, 19.703], [1.242, 6.878, 21.673], [3.726, 8.626, 23.44], [7.61, 8.626, 21.959], [6.491, 5.058, 17.858], [5.112, 3.497, 17.6], [6.494, 6.877, 21.672], [0.917, 8.624, 23.49], [9.096, 6.65, 19.36], [8.975, 8.628, 23.435], [3.724, 5.13, 23.445], [10.171, 4.893, 19.216], [3.717, 2.642, 11.762], [4.779, 7.116, 13.86], [5.403, 10.206, 17.707], [7.277, 1.601, 15.554], [6.938, 5.196, 12.994], [7.213, 1.232, 12.666], [5.275, 8.572, 19.587], [9.202, 8.209, 14.886], [7.638, 3.311, 17.788], [10.198, 4.326, 16.211], [10.0, 10.347, 14.476], [5.821, 1.196, 14.233], [1.482, 0.042, 15.036], [10.185, 1.943, 19.003], [4.64, 1.543, 16.082], [3.652, 3.368, 15.476], [7.857, 0.038, 17.838], [3.604, 9.098, 12.609], [1.535, 3.108, 12.072], [10.192, 1.661, 12.948], [9.522, 2.558, 14.914], [1.317, 5.214, 17.799]]}, "notes_on_the_results": {"known_limit": "Where our DFT code holds a lanthanide's 4f shell in the core, it uses pslibrary's PAW files with an added f projector. That projector was set by agreement with VASP, so a repeat in VASP isn't wholly independent. "}, "run_times": ["melt and quench of 2 cells with the learned potential PET-MAD, 64 runs (166 atoms): 2,064 to 7,037 s each on 4 vCPUs (AMD EPYC, Intel Xeon).", "r²SCAN relaxation in our DFT code, 128 runs (166 atoms): 518 to 2,985 s each on 16 vCPUs (AMD EPYC, Intel Xeon).", "HSE06 single point in our DFT code, 4 runs (166 atoms): 875 to 1,582 s each on 16 vCPUs (AMD EPYC, Intel Xeon)."]}